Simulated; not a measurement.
{"formula": "TaCl5", "space_group": "C2/m", "property": "relaxed structure and ground state", "method": {"name": "LAK", "program": "VASP 6.6.1", "in_general": "The crystal is relaxed with density functional theory in VASP, a plane-wave PAW code, using LAK, a meta-GGA functional, with spin. DFT starts from a learned potential's guess (PET-MAD or PET-OMat) where that lies near the starting structure, and from the starting structure too where the guess goes far. A few collinear magnetic orders are tried wherever a moment survives, and the relaxation keeps the starting symmetry unless such an order lowers it. All this is at 0 K, for perfectly ordered crystals, without zero-point energy, spin–orbit coupling, a Hubbard U or long-range dispersion forces. VASP gives the energies, forces and stresses, and our own optimiser moves the atoms and the cell, with the stress corrected for the finite cutoff."}, "values": {"volume_Å3_per_atom": 26.65, "density_g_per_cm3": 3.72, "formation_energy_eV_per_atom": -1.705, "band_gap_eV": 3.17, "least_direct_gap_eV": 3.17, "magnetic_order": "none"}, "structure": {"cell": {"a": 18.317, "b": 17.906, "c": 5.85, "beta": 90.76}, "sites": [["Ta", "4g", 0, 0.1113, 0], ["Ta", "8j", 0.1666, 0.3885, 0.4786], ["Cl", "4i", 0.0524, 0, 0.2271], ["Cl", "4i", 0.2808, 0, 0.7431], ["Cl", "4i", 0.386, 0, 0.3001], ["Cl", "8j", 0.0562, 0.1922, 0.2437], ["Cl", "8j", 0.0649, 0.4014, 0.2408], ["Cl", "8j", 0.102, 0.0984, 0.772], ["Cl", "8j", 0.1104, 0.308, 0.7188], ["Cl", "8j", 0.2229, 0.3079, 0.2385], ["Cl", "8j", 0.2315, 0.0985, 0.2842]], "relaxed_in": "LAK", "starting_structure": "a measured one from the Crystallography Open Database", "before_relaxation": {"space_group": "C2/m", "cell": {"a": 18.278, "b": 17.766, "c": 5.85, "beta": 90.62}, "sites": [["Ta", "4g", 0, 0.1106, 0], ["Ta", "8j", 0.1667, 0.3893, 0.4772], ["Cl", "4i", 0.052, 0, 0.225], ["Cl", "4i", 0.2806, 0, 0.7446], ["Cl", "4i", 0.3858, 0, 0.3014], ["Cl", "8j", 0.056, 0.1915, 0.2408], ["Cl", "8j", 0.0651, 0.4019, 0.244], ["Cl", "8j", 0.1021, 0.0974, 0.7735], ["Cl", "8j", 0.1109, 0.3089, 0.7155], ["Cl", "8j", 0.2226, 0.3087, 0.2389], ["Cl", "8j", 0.2316, 0.0976, 0.2893]]}}, "measured": ["Measured at 193 K: a = 18.278 Å, b = 17.766 Å, c = 5.850 Å and β = 90.62° (Rabe and Müller, Zeitschrift für Kristallographie - New Crystal Structures 215, 1, 2000; COD 8101222). The relaxed volume is 1.0% larger. In the measured cell, the relaxed fractional coordinates put every atom within 0.04 Å of its measured place."], "notes_on_the_results": {"notes": ["Relaxed TaCl₅: space group C2/m, 36 atoms in the primitive cell, 26.65 Å³ per atom, 3.72 g/cm³", "Neighbours: Ta1 and Ta2 have 6 Cl at 2.27 to 2.57 Å [TaCl₆ octahedron, uneven bonds, angles 78 to 101°]. Cl1, Cl2 and Cl3 have 2 Ta at 2.57 Å (101 to 102° apart). Cl4, Cl5, Cl6, Cl7, Cl8 and Cl9 have 1 Ta at 2.27 to 2.32 Å. The shortest Ta–Ta distance is 3.99 Å.", "The strongest bonds, judged by their lengths, form separate Ta₂Cl₁₀ groups, and the shortest contact between those is Cl–Cl at 3.59 Å.", "Formation energy: −1.705 eV per atom, from bcc Ta (space group Im-3m) and Cl₂ molecules.", "Magnetism: no moments survive from a start with parallel spins.", "Band gap (LAK): 3.17 eV, direct, at Γ. The conduction bands are as low at a point near k = (0.43, 0, 0.18), to within 0.01 eV. Here k is in the reciprocal axes of the conventional cell."]}, "run_times": {"this_calculation": ["The learned potential PET-MAD, first guess at the structure, which DFT may not use (36 atoms): 17 s on 4 vCPUs (AMD EPYC).", "VASP, LAK single point (36 atoms, 4 k-points, spin-polarised, light settings): 13 min on 16 vCPUs (AMD EPYC).", "The learned potential PET-OMat, finite-difference Hessian to precondition DFT's relaxation, 2 runs (36 atoms): 14 s each on 4 vCPUs (AMD EPYC).", "VASP, LAK relaxation (36 atoms, 4 k-points, 7 steps): 15 min on 16 vCPUs (AMD EPYC).", "VASP, LAK relaxation (36 atoms, 24 k-points, 3 steps): 11 min on 32 vCPUs (AMD EPYC).", "VASP, LAK single point with band energies (36 atoms, 12 k-points, bands at 67 k-points): 30 min on 16 vCPUs (AMD EPYC).", "Together these used 21 vCPU-hours."]}}